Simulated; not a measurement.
{"step": "Ru(EtCp)2* → Ru(EtCp)* + (EtCp)*", "covered_by": "Ru*, 36 in the cell, or 22.3 a nm²", "abbreviations": {"EtCp": "ethylcyclopentadienyl, C7H9"}, "face": "RuAl(100)", "about": "Part of a network of reactions for the thermal atomic layer deposition of RuAl on itself. The slab was cut from the crystal at rev-vdW-DF2's lattice (a = 2.993 Å), and is 8.8 Å thick, with its lowest 57% of atoms held and Al outermost. In rev-vdW-DF2 it had the lowest surface energy of 8 endings of 5 low-index faces that aren't polar, each in its smallest cell, at chemical potentials midway between those of the film's equilibria with its two neighbouring solids. In rev-vdW-DF2's tests of this slab with Cl, CO and an adatom, a finer k-mesh than the energies' moved an energy of adsorption by up to 0.02 eV (0.9%), a wider cell (where the site was the same) by 0.02 eV (0.9%), and more held layers by 0.02 eV (1.2%), where the percentages are of those energies' mean size.", "method": "Plane-wave PAW DFT in our DFT code. rev-vdW-DF2 made the structures and vibrations, from starts that learned potentials proposed, and r²SCAN+rVV10, optB88-vdW and RPBE are single points on those structures. optB88-vdW is close kin to rev-vdW-DF2, so their agreement shows little. RPBE has no dispersion, so it binds large fragments too weakly, to the slab and to each other. A star marks what is adsorbed. Energies are electronic, with no zero-point energy unless they say so. PET-MAD ran with D3 dispersion. The slab is Al72Ru54, with its lowest 72 atoms held, in a cell of 1.61 nm² by 30 Å, with a dipole correction. Its k-mesh is 2×2 shifted for structures and 3×3 for energies, which are extrapolated from a Gaussian smearing of 0.2 eV. Each energy had a search for lower electronic states. rev-vdW-DF2's also tested for a magnet, and the other methods have spin only where it found one. In a bond or a structure the slab's atoms are marked (s) and the layer's (l), and z is from the slab's highest atom under the layer alone. Atoms count as bonded within 1.22 times the sum of their covalent radii plus 0.1 Å, and hollows of different stacking aren't told apart. Wavenumbers are with the slab held still, so by the reduced mass the stretch of a bond to one of its atoms is too low, by up to about half where that atom is much the lighter. The layer is held still too, so the stretch of a heavy atom's bond to one of its light atoms can be several times too low. The layer serves as the surface. Its atoms stay near their places in the lowest arrangement found in which all touch the slab, and none of the slab's moves by over about 1.8 Å. Each energy is taken against that layer alone. Whatever the equation names is added to the whole layer. Whether such a layer would form, or last at a process's temperature, isn't tested here. Each reactant and product is at its lowest found, in a cell of its own with the whole layer. But Ru(EtCp)2* was sought by landing the free molecule, so a lower form may lie behind a barrier. A path may pass through such a form, and the values still count from the given one.", "the_layer_alone_in_rev-vdW-DF2": {"copies_by_their_bonds": {"Ru to 4 Al and 1 Ru": 18, "Ru to 1 Al": 10, "no bond to the slab": 8}, "contacts_of_bonding_length_between_copies": {"Ru–Ru": 124}}, "search": "The learned potential PET-MAD began 32 scans, and refined the lowest. Another search began from a low pose of Ru(EtCp)2* that DFT had relaxed. DFT tried only the lowest few paths, and a lower one may exist. Moves between sites are taken to be faster than the step.", "known_errors": ["Against 15 barriers of small molecules on Ru, Rh, Ir and NiAl, derived from measurements (three are those of functionals that match molecular beams, one of them RPBE), the mean absolute error was 0.41 eV (46% of the mean size) in rev-vdW-DF2, 0.50 (55%) in r²SCAN+rVV10, 0.35 (39%) in optB88-vdW and 0.16 (18%) in RPBE. On average rev-vdW-DF2 put the 7 from the gas 0.56 eV (77%) too low, the 5 splittings on the surface 0.29 eV (31%) too low and the 3 recombinations 0.28 eV (22%) too high. In rev-vdW-DF2, 29 differences between them of over 0.2 eV (0.87 on average) were 58% off, and 86% had the right sign. So rev-vdW-DF2 missed our pass mark (0.2 eV and 25%, with differences under 50% off and 85% right in sign). RPBE met it. Trends between faces are barely tested. No measured case had a halogen, a precursor or a large ligand, or was on Mo or a silicide.", "In all 26 whole reactions that were checked against tabulated enthalpies (of metal halides, carbonyls and RuO₄), all four methods put the way from the gaseous precursor to the film too far uphill, by a mean 1.6 to 1.9 eV a molecule (47% to 57% of the mean size). Their spread doesn't show this error, and how it's shared among the steps is unknown.", "That check is of clean faces. Among spectators only two values were checked, water's binding among O on Ru and CO's barrier to burning among O on Rh (with 0.44 of a layer, against the measured 0.5), and the mean absolute error was 0.18 eV (20% of the mean size) in rev-vdW-DF2, 0.33 (37%) in r²SCAN+rVV10, 0.18 (21%) in optB88-vdW and 0.27 (30%) in RPBE. These are too few for a pass.", "A lower arrangement may exist. A fragment that is no step's reactant has seldom had such a start.", "Of 161 random states and tops on covered faces, a search twice as long from another seed found one lower by over 0.1 eV for 29 (18%), by 1.12 eV at most, and only a higher one for 25. It found one for 1 of the 2 that had none.", "In 14 random cases with no spin in the narrower cells, VASP's r²SCAN+rVV10 gave the saddles' heights over their two ends within 0.008 eV of this program's on average (1.0% of their mean size), and 0.04 eV at worst."], "outcome": "The top is a saddle that was converged on DFT's forces, with a negative curvature along its mode. DFT relaxations from its two sides gave the structures before and after it. Those could stop at 0.05 eV/Å, so either may be a shelf and no true minimum.", "top_above_the_free_molecule_eV": {"covered": {"rev-vdW-DF2": -5.07, "r²SCAN+rVV10": -4.98, "optB88-vdW": -4.92, "RPBE": -1.7, "range": "3.37 eV, 81% of their mean size (0.15 eV without RPBE)", "signs": "agree"}}, "in_rev-vdW-DF2": {"apart": {}, "along_the_path": {"before": {"eV_against_the_top_on_the_structures_mesh": -0.68, "parting_Ru1–C12_Å": 2.1, "bonded": "Ru to 5 Ru; C to 1 Ru (×9); H to 1 Ru; C to 2 Ru"}, "top": {"eV_against_the_top_on_the_structures_mesh": 0.0, "parting_Ru1–C12_Å": 2.97, "bonded": "Ru to 5 Ru; H to 1 Ru; C to 1 Ru (×9)"}, "after": {"eV_against_the_top_on_the_structures_mesh": -1.96, "parting_Ru1–C12_Å": 4.78, "bonded": "Ru to 5 Ru; H to 1 Ru; C to 1 Ru (×10)"}}, "at_the_top": {"bonds_to_the_slab_Å": {"Ru1–Ru(l)": [2.33, 2.34, 2.66, 2.69, 2.89], "H4–Ru(l)": [1.99], "C9–Ru(l)": [2.14], "C10–Ru(l)": [2.34], "C14–Ru(l)": [2.16], "C16–Ru(l)": [2.45], "C25–Ru(l)": [2.28], "C26–Ru(l)": [2.25], "C28–Ru(l)": [2.17], "C30–Ru(l)": [2.13], "C32–Ru(l)": [2.17]}, "own_bonds_Å": {"C2–C6": 1.53, "C6–C9": 1.51, "C9–C10": 1.46, "C10–C12": 1.44, "C12–C14": 1.44, "C9–C16": 1.47, "C14–C16": 1.44, "C18–C22": 1.52, "C22–C25": 1.51, "Ru1–C26": 2.27, "C25–C26": 1.46, "Ru1–H27": 2.02, "C26–H27": 1.15, "C26–C28": 1.49, "C28–C30": 1.5, "C25–C32": 1.47, "C30–C32": 1.5}, "bader_charge_e": -0.91, "bader_charges_e": {"Ru1": 0.03, "C2": -0.02, "C6": 0.07, "C9": -0.11, "C10": -0.14, "C12": -0.09, "C14": -0.14, "C16": -0.12, "C18": 0.02, "C22": 0.06, "C25": -0.1, "C26": -0.23, "C28": -0.13, "C30": -0.14, "C32": -0.14}, "work_function_eV": {"the_layer_alone": 5.03, "with_it": 3.9}, "moment_of_the_cell_μB": {"the_layer_alone": 4.89, "with_it": 1.2}, "wavenumbers_cm-1": "85i 55 59 81 86 106 123 136 145 160 166 168 177 199 231 234 236 265 321 347 379 381 403 419 434 533 541 554 582 612 628 655 723 733 744 749 756 761 786 789 826 827 851 867 885 911 955 956 960 966 987 996 997 1013 1026 1039 1046 1086 1128 1147 1181 1208 1216 1221 1238 1244 1246 1274 1296 1309 1311 1323 1332 1345 1371 1402 1406 1412 1415 1430 1476 2445 2487 2823 2872 2879 2921 2930 2953 2969 2977 2992 3005 3008 3019 3041 3053 3086 3089", "structure_Å": "Ru1 0.00 0.00 4.26; C2 -0.53 -6.11 5.59; H3 -0.29 -6.89 6.33; H4 -0.54 -6.70 4.61; H5 0.28 -5.36 5.63; C6 -1.92 -5.52 5.80; H7 -2.68 -6.23 5.43; H8 -2.10 -5.41 6.89; C9 -2.16 -4.17 5.16; C10 -1.25 -3.04 5.30; H11 -0.22 -3.13 5.66; C12 -2.02 -1.83 5.45; H13 -1.65 -0.93 5.93; C14 -3.42 -2.16 5.33; H15 -4.22 -1.54 5.75; C16 -3.50 -3.57 5.08; H17 -4.41 -4.17 5.21; C18 5.22 0.28 6.02; H19 5.61 -0.55 6.64; H20 5.63 0.15 5.00; H21 5.62 1.22 6.42; C22 3.70 0.25 6.01; H23 3.33 0.34 7.05; H24 3.34 -0.73 5.65; C25 3.01 1.35 5.22; C26 1.56 1.40 5.13; H27 0.99 0.72 5.86; C28 1.11 2.81 4.98; H29 0.23 3.15 5.53; C30 2.35 3.66 5.03; H31 2.35 4.55 5.67; C32 3.52 2.73 5.13; H33 4.38 3.03 5.73; Ru(l) 0.18 0.26 1.59; Ru(l) 2.33 0.64 3.16; Ru(l) 0.40 2.54 2.95; Ru(l) -2.03 0.22 3.14; Ru(l) 0.41 -2.00 3.11; Ru(l) 0.52 -5.95 3.10; Ru(l) -1.53 -3.88 3.13; Ru(l) -3.66 -2.03 3.19; Ru(l) 2.46 4.41 3.03; Ru(l) 4.29 2.45 3.13"}}, "notes": ["In rev-vdW-DF2 the minimum just before the top lies 0.40 eV below the lowest state that the reactant's own search found, so no energy or rate is taken from that state."], "doubts": ["Some of these results are doubtful; see the notes after them."], "notes_on_the_results": {"doubts": ["The top had the program's warning on its electronic state: changed order.", "The layer alone has a moment in r²SCAN+rVV10 and RPBE that differs from rev-vdW-DF2's by over 2 μB, so that energy may include the slab's own magnetism."]}, "run_times": ["a search for a fragment's layers with the learned potential PET-MAD (164 atoms): 3,886 s on 16 vCPUs (AMD EPYC).", "anneals by molecular dynamics, and relaxations with a learned potential, and not DFT (162 atoms): 92 s on one shared H100.", "relaxations with a learned potential, and not DFT (162 atoms): 1 s on one shared H100.", "rev-vdW-DF2 relaxation of a slab in our DFT code, 3 runs (162 atoms): 983 to 1,100 s each on 16 vCPUs (AMD EPYC, Intel Xeon).", "rev-vdW-DF2 single point on a slab in our DFT code, with a search for lower electronic states, 3 runs (162 to 195 atoms): 1,925 to 6,547 s each on 32 vCPUs (AMD EPYC 9755, Intel Xeon).", "a search for a fragment's poses with the learned potential PET-MAD (195 atoms): 4,506 s on 16 vCPUs (Intel Xeon).", "a search for a step's saddles with the learned potential PET-MAD, 2 runs (195 atoms): 4,571 to 4,840 s each on 16 vCPUs (AMD EPYC, Intel Xeon).", "rev-vdW-DF2 search for a saddle and its ends in our DFT code, with the learned potential PET-MAD choosing the steps, 2 runs (195 atoms): 16,794 to 42,295 s each on 16 vCPUs (AMD EPYC, AMD EPYC 9755).", "r²SCAN+rVV10 single point on a slab in our DFT code, with a search for lower electronic states, 2 runs (162 to 195 atoms): 793 to 4,170 s each on 32 vCPUs (AMD EPYC, AMD EPYC 9755).", "optB88-vdW single point on a slab in our DFT code, with a search for lower electronic states, 2 runs (162 to 195 atoms): 394 to 1,127 s each on 32 vCPUs (AMD EPYC, AMD EPYC 9755).", "RPBE single point on a slab in our DFT code, with a search for lower electronic states, 2 runs (162 to 195 atoms): 288 to 1,156 s each on 32 vCPUs (AMD EPYC, AMD EPYC 9755).", "rev-vdW-DF2 single point on a slab in our DFT code, with a search for lower electronic states (162 atoms): 804 s on 16 vCPUs (Intel Xeon).", "rev-vdW-DF2 relaxation of a held top in our DFT code, with the learned potential PET-MAD choosing the steps (195 atoms): 1,413 s on 16 vCPUs (Intel Xeon).", "a run of our DFT code that needed more memory (195 atoms): 22,202 s on 16 vCPUs (Intel Xeon).", "rev-vdW-DF2 search for a saddle and its ends in our DFT code, with the learned potential PET-MAD choosing the steps (195 atoms): 14,859 s on 32 vCPUs (AMD EPYC).", "rev-vdW-DF2 force constants of an adsorbate by finite differences in our DFT code, 6 runs (195 atoms): 5,343 to 8,593 s each on 16 vCPUs (AMD EPYC 9755, Intel Xeon 6975P-C, Intel Xeon Platinum 8488C)."]}